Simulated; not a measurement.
{"formula": "BaSn4", "space_group": "I4/mmm", "property": "optical response and colour of a metal", "method": {"name": "r²SCAN", "program": "dft", "known_error": "In our tests on 21 metals, its reflectance near 633 nm missed the measured one by 4 percentage points in the median, but by 19 to 28 in copper, TiN and AuAl₂, and in an earlier test by 38 in VN."}, "notes": ["The spectrum is that of independent particles, without local fields or spin–orbit coupling. The free electrons' damping isn't calculated, but taken as 0.1 eV. The transitions between bands are smeared by 0.1 eV, and their lifetimes, which would smooth peaks and dips, are left out.", "A reflectance is a flat surface's at normal incidence, and the colour is that of its mirror reflection in daylight. They and ε are means over polarisations. The film is free-standing and has that mean ε, and the sunlight is AM1.5G. The sphere is far smaller than the wavelength, and a value for a range is a mean over photon energy.", "The lowest plasmon is taken as the first energy at which ε₁ rises through zero with an ε₂ under 2, or under 5 if that zero is sharp. The strongest peak of energy loss can lie far higher. Over 8 eV ε₁ often grazes zero, so the plasmon can be many eV wide, and another zero could have counted. Its energy hasn't been tested against measurement.", "The remaining notes are on the crystal's structure and ground state.", "r²SCAN puts grey tin, the reference for Sn, about 0.1 eV per atom too far below white tin, the metal (against the real difference in Mehl et al., arXiv:2010.07168). So a metal's formation energy can be about 0.1 eV too high for each Sn atom, as our fit to measured intermetallics also finds, with a wide scatter. That changes its energy above the hull only where elemental Sn is a competing phase."], "values": {"unscreened_plasma_energy_of_free_electrons_eV": 5.72, "least_unscreened_plasma_energy_over_polarisations_eV": 1.76, "polarisation_of_plasmon_and_onset": "across c", "lowest_plasmon_eV": 11.25, "interband_onset_eV": null, "reflectance_percent": {"450 nm": 65, "550 nm": 63, "633 nm": 59, "650 nm": 58}, "permittivity_at_633_nm": {"ε1": 0.78, "ε2": 19}, "interband_ε2": {"0.5 eV": 41, "0.75 eV": 26, "1 eV": 19, "1.25 eV": 18, "1.5 eV": 17, "2 eV": 20, "3 eV": 12, "5 eV": 5.2}, "colour_CIELAB": {"L*": 83, "a*": -3, "b*": -2, "C*": 3}, "sunlight_absorbed_by_an_opaque_piece_percent": 36, "daylight_through_a_10_nm_film_percent": 19, "width_of_hyperbolic_range_eV": 0.69, "absorption_of_a_small_sphere_in_water_um2_per_um3": {"400 to 700 nm": 12, "700 to 1350 nm": 3.9}, "mean_interband_ε2_from_800_to_2500_nm": 23}, "structure": {"cell": {"a": 5.615, "c": 10.337}, "sites": [["Ba", "2a", 0, 0, 0], ["Sn", "4d", 0, 0.5, 0.25], ["Sn", "4e", 0, 0, 0.3581]], "relaxed_in": "r²SCAN", "starting_structure": "a calculated one from the Alexandria database"}, "ground_state": {"method": "r²SCAN", "program": "dft", "energy_above_hull_meV_per_atom": 91, "magnetic_order": "none"}, "notes_on_the_results": {"notes": ["The free electrons' plasma energy is 5.72 eV (6.9 across c and 1.8 along c). The plasmon is given for light polarised across c, where the crystal conducts best. With the transitions between bands, the lowest plasmon lies at 11.25 eV, where that polarisation's ε₁ rises through zero and ε₂, with the free electrons' part, is 0.37.", "Up to 8 eV, the mean ε₂ of the transitions between bands has a local peak of 24 at 2.2 eV. For light polarised across c, the ε₂ of the transitions between bands is already over 1 at 0.3 eV, the lowest energy that is looked at, so no onset is given. A clear window, in which it stays under 1 just above the plasmon, is looked for only where the plasmon lies under 5 eV.", "At 633 nm, by axis, ε is −9.9 + 22i across c and 22 + 14i along c. Depending on the polarisation, it reflects 65% across c and 47% along c, a contrast of 18 points.", "The absorption of a small sphere of it in water has no strong, clear peak between 0.5 and 5 eV, but rises to 81 μm² per μm³ by 5 eV. The sphere's plasmon needs ε₁ near −3.5 and a small ε₂.", "From 0.54 eV to 1.23 eV the crystal is hyperbolic: ε₁ is negative for one polarisation and positive for another, and in both larger in size than ε₂. The loss matters least at 0.79 eV, where ε is −73 + 41i across c and 18 + 10i along c. Its lower end is set by the positive ε₁, and just beyond it ε is 11 + 11i along c. Its upper end is set by the negative ε₁, and just beyond it ε is −23 + 23i across c."]}, "run_times": {"this_property": ["r²SCAN single point with independent-particle optics (5 atoms, 432 k-points, 84 bands, k·p interpolation between the k-points): 59 s on 4 vCPUs (Intel Xeon)."]}}